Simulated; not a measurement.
{"formula": "Nb2O2(SO4)3", "space_group": "Pna2_1", "property": "point defect", "of": {"defect": "F on O's site", "site": ["O", "4a", 0.1234, 0.6497, 0.2348]}, "method": {"name": "HSE06 supercell at one k-point, with the atoms held where r²SCAN left them after a search in PBEsol, and corrected for its size", "program": "VASP 6.6.1, with our DFT code for the band gap and the permittivities, and pydefect 0.10.1 for the correction"}, "notes": ["Only the nearest neighbours are listed, so longer bonds may be left out.", "In such a compound of Nb, HSE06's gap may be too wide as well as too narrow, and the levels' depths err with it.", "The remaining notes are on the crystal's structure and ground state.", "In a wide-gap oxide of Ti, V, Nb, Ta, Mo or W, the gap in r²SCAN is typically 0 to 15% below the measured edge of absorption, by our tests."], "caution": "Some of these results are doubtful; see the notes after them.", "structure": {"cell": {"a": 9.964, "b": 11.889, "c": 8.686}, "sites": [["Nb", "4a", 0.0646, 0.1242, 0], ["Nb", "4a", 0.1193, 0.6205, 0.0459], ["S", "4a", 0.0542, 0.1392, 0.4323], ["S", "4a", 0.1675, 0.496, 0.6546], ["S", "4a", 0.2413, 0.3562, 0.1101], ["O", "4a", 0.0074, 0.0389, 0.5185], ["O", "4a", 0.0386, 0.7667, 0.9661], ["O", "4a", 0.0533, 0.4615, 0.5463], ["O", "4a", 0.0581, 0.1161, 0.2694], ["O", "4a", 0.0691, 0.1312, 0.8069], ["O", "4a", 0.1141, 0.5739, 0.7689], ["O", "4a", 0.1234, 0.6497, 0.2348], ["O", "4a", 0.1282, 0.8218, 0.5386], ["O", "4a", 0.137, 0.281, 0.0421], ["O", "4a", 0.1869, 0.1733, 0.4917], ["O", "4a", 0.2121, 0.4693, 0.0445], ["O", "4a", 0.2368, 0.3996, 0.7109], ["O", "4a", 0.2425, 0.3546, 0.2736], ["O", "4a", 0.2459, 0.0627, 0.0427]], "relaxed_in": "r²SCAN", "starting_structure": "a measured one from the Crystallography Open Database"}, "values": {"host_band_gap_eV": 4.75, "stable_charges": [1, 0], "further_charges_may_be_stable": true, "transition_levels": [{"charges": "+1/0", "above_valence_band_eV": 3.16, "below_conduction_band_eV": 1.58}]}, "ground_state": {"method": "r²SCAN", "program": "our DFT code", "energy_above_hull_meV_per_atom": 0, "magnetic_order": "none"}, "notes_on_the_results": {"notes": ["Charges from +1 to −1 were calculated, in a supercell of 76 atoms whose images lie 8.7 Å apart. There, at one mean-value k-point, away from Γ, VASP relaxed twelve defect structures with PBEsol, and then, with r²SCAN, the best at each charge that the defect held. A relaxation stops, often at its first step in the second functional, once it is predicted to gain under 4 meV more in the first or 8 meV in the second, and that gain is counted. One that runs out of steps may have up to 50 meV left. The size correction (after Kumagai and Oba) uses a static permittivity of 5.2 to 10.8 by axis. Of three sites it is on the one that is lowest at a charge of +1, by 1.54 and 1.55 eV in PBEsol. Its other charges were started only there, and on another site its levels may differ. Of the 14 sites that O has, only three were calculated.", "VASP then ran HSE06 on two of the defect's structures and on the perfect cell, with the atoms held. Those are the states that were stable in r²SCAN or might become so, and the hybrid hasn't tested any other charge. The valence-band top is the perfect cell's highest level, moved by r²SCAN's step from its k-point to the true top, and the gap of 4.7 eV is HSE06's by our DFT code.", "As the Fermi level rises through the gap, the defect's charge goes from +1 to 0. (+1/0) lies 3.16 eV above the valence-band top and 1.58 eV below the conduction-band bottom. No negative state was found to be stable in the gap.", "Counting from the valence-band top, the study from r²SCAN's energies, in the same gap, has (+1/0) at 3.44 eV.", "At a charge of +1, it has 1 Nb at 1.87 Å, where O had 1 Nb at 1.68 Å. At a charge of 0, with one unpaired electron and 89% of the atoms' spin on one Nb, it has 1 Nb at 1.86 Å, where O had 1 Nb at 1.68 Å.", "At a charge of −1 the extra electrons spread widely from each of the search's usual starting structures that settled in PBEsol, whose conduction band lies too low. So three distorted starting structures were relaxed again at a k-point where that band lies 0.09 eV higher. None gave a settled structure with those electrons localised in the gap. A DX centre isn't ruled out."], "on_the_method": {"known_error": "Twenty donors' levels were 0.13 eV from measured ones on average, but the eight deeper than 0.1 eV were 0.3 off and the worst 1.2."}}, "run_times": {"this_property": ["Our DFT code, r²SCAN single point (76 atoms, 12 k-points): 90 s on 4 vCPUs (Intel Xeon Platinum 8124M).", "Our DFT code, HSE06 single point with band energies (76 atoms, 4 k-points, bands at 3 k-points): 6.2 min on 32 vCPUs (Intel Xeon).", "Our DFT code, r²SCAN single point with band energies (76 atoms, 24 k-points, bands at 4 k-points): 94 s on 4 vCPUs (Intel Xeon 6975P-C).", "Our DFT code, r²SCAN DFPT Γ-point phonons, permittivity and Born charges with their ground state (76 atoms, 12 k-points, further k-points of its own for the field's response): 11 min on 16 vCPUs (Intel Xeon 6975P-C).", "pydefect, finite-size charge corrections, 13 runs: 2 to 3 s each on 4 vCPUs, summing to 30 s.", "Its runs, timed or not, include those on the perfect crystal, and the semilocal search for the defect's structures."]}}